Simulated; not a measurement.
{"formula": "SrCa2GeN", "space_group": "P4/mmm", "property": "plasma frequency and Fermi velocity", "method": {"name": "r²SCAN", "program": "The DFT code and BoltzTraP2 26.3.1", "known_error": "In our tests on 28 metals, its plasma frequencies missed the measured ones by 13% in the median and were mostly too high, most of all in the magnets Fe and FeSn, at 1.7 and 2.6 times the measured."}, "notes": ["BoltzTraP2 interpolated the bands from 105 irreducible k-points. The sums over the Fermi surface are at 300 K, without spin–orbit coupling. The plasma frequency is Drude's, unscreened. All electrons are taken to have one mean free path λ, which isn't calculated. Correlations that make electrons heavier are left out.", "These are the figures of the magnetic order that is given, and can change much with that order."], "caution": "The crystal's structure or ground state is in some doubt; see the notes after the results.", "values": {"plasma_frequency_eV": 2.58, "rms_fermi_velocity_1e5_m_per_s": 3.2, "resistivity_times_mean_free_path_1e-16_ohm_m2": 25.4, "lowest_plasma_frequency_eV": 1.44, "highest_plasma_frequency_eV": 2.99, "resistivity_times_mean_free_path_along_best_axis_1e-16_ohm_m2": 18.3, "resistivity_times_mean_free_path_along_worst_axis_1e-16_ohm_m2": 116}, "structure": {"cell": {"a": 4.799, "c": 5.174}, "sites": [["Sr", "1a", 0, 0, 0], ["Ca", "2e", 0, 0.5, 0.5], ["Ge", "1c", 0.5, 0.5, 0], ["N", "1b", 0, 0, 0.5]], "relaxed_in": "r²SCAN", "starting_structure": "a calculated one from the Alexandria database"}, "ground_state": {"method": "r²SCAN", "program": "dft", "energy_above_hull_meV_per_atom": 56, "magnetic_order": "antiferromagnetic", "kind_of_order_is_decided_in_this_method": false}, "notes_on_the_results": {"notes": ["The plasma frequency is 2.99 eV in the ab plane and 1.44 along c, with a root mean square of 2.58. On their own k-mesh, these sums have 0.59 states per eV and atom at the Fermi level.", "The resistivity times λ is 18.3 × 10⁻¹⁶ Ω m² in the ab plane and 116 along c, with a harmonic mean of 25.4.", "The remaining notes are on the crystal's structure and ground state.", "The magnetic order is undecided, since the lowest states are too close to rank with confidence. DFT often gives a metal weak moments that the real one lacks, so this one's may not be real."]}, "run_times": {"this_property": ["r²SCAN single point with band energies, 3 runs (10 atoms, 384 k-points, spin-polarised): from 13 s (bands at 40 k-points) to 22 s (bands at 320 k-points) on 16 vCPUs (AMD EPYC), summing to 50 s.", "BoltzTraP2, band interpolation and Boltzmann transport, 2 runs (10 atoms, 10 bands): 3 s (40 irreducible k-points) and 4 s (105 irreducible k-points) on 4 vCPUs (Intel Xeon).", "Together these used 14 vCPU-minutes."]}}